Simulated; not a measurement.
{"formula": "Cs2AgNbSe4", "space_group": "Fddd", "property": "band gap under pressure", "method": {"name": "r²SCAN+rVV10, from cells of slightly less and more volume with the shape and atoms relaxed, at 0 K", "program": "dft", "known_error": "In our tests of r²SCAN on nine mostly stiff crystals without moments, the gap's dE/d ln V was on average 1.0 eV from the measured one and its dE/dP 7 meV per GPa, though a soft crystal's error per GPa can be many times that."}, "notes": ["The remaining notes are on the crystal's structure and ground state.", "r²SCAN+rVV10 puts Cu's and Ag's filled d levels too high, so such a compound's gap is typically 0.6 to 1.1 eV too narrow, and can close."], "caution": "Some of these results are doubtful; see the notes after them.", "values": {"gap_slope_with_pressure_meV_per_GPa": 1.6, "gap_slope_with_log_volume_eV": -0.03, "least_direct_gap_slope_with_log_volume_eV": 0.02, "hydrostatic_bulk_modulus_GPa": 16.7}, "structure": {"origin_choice": 2, "cell": {"a": 6.097, "b": 14.423, "c": 25.071}, "sites": [["Cs", "16g", 0.125, 0.125, 0.4442], ["Ag", "8a", 0.125, 0.125, 0.125], ["Nb", "8b", 0.125, 0.125, 0.625], ["Se", "32h", 0.0965, 0.2761, 0.9316]], "relaxed_in": "r²SCAN+rVV10", "starting_structure": "a measured one from the Crystallography Open Database"}, "ground_state": {"method": "r²SCAN+rVV10", "program": "dft", "energy_above_hull_meV_per_atom": 0, "band_gap_eV": 2.1, "magnetic_order": "none"}, "notes_on_the_results": {"notes": ["With 2% less and more volume (steps of 0.02 in ln V), and the shape and atoms relaxed, the pressure changes by +0.36 and −0.31 GPa, which is a bulk modulus of 16.7 GPa. Each 1% of volume changes a by 0.13%, b by 0.46% and c by 0.41%.", "The r²SCAN+rVV10 gap changes by 0 meV when squeezed and by −1 meV when stretched, so dE/d ln V is −0.03 eV and dE/dP is 1.6 meV per GPa.", "The least direct gap changes by 0 meV when squeezed and by +1 meV when stretched, so its dE/d ln V is 0.02 eV and its dE/dP is −1.0 meV per GPa.", "A slope of under 1 eV in the volume is within the method's error, so even its sign is unsure."]}, "run_times": {"this_property": ["r²SCAN+rVV10 relaxation in a fixed cell, 6 runs (16 atoms, 80 k-points): from 15 s (1 step) to 33 s (4 steps) on 16 vCPUs (AMD EPYC), summing to 2.5 min.", "r²SCAN+rVV10 single point with band energies, 3 runs (16 atoms, 20 k-points, bands at 17 k-points): 9 to 11 s each on 16 vCPUs (AMD EPYC), summing to 31 s.", "Together these used 47 vCPU-minutes."]}}